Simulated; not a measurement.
{"formula": "Nb13V3", "space_group": "Amm2", "property": "magnetic ground state among collinear orders", "method": {"name": "r²SCAN", "program": "dft", "known_error": "On metals of V to Ni other than oxides and halides in our tests, it told rightly whether a magnet has a net moment or is an antiferromagnet in 82 of 96, made strong magnets' net moments 14% too large on average, and gave moments to 13 of 22 that have no magnetic order. Its competing phases and elements may have used any of our builds. Put on one zero, their energies agreed within 0.13 meV per atom in nine of ten, but about one magnetic run in fifty ended in another state."}, "notes": ["The moments are spins alone, and a site's is that within a sphere whose radius is about 0.4 of its atom's shortest bond.", "A label such as Nb3 counts that element's sites, in the structure's order.", "Plain r²SCAN's moments in the antiferromagnetic metals that we tested were about right where the measured ones are large, but 1 to 2 μB too high where those are about 2 μB or less. Plain r²SCAN also gives moments, small or large, to many metals that have no magnetic order."], "caution": "Some of these results are doubtful; see the notes after them.", "values": {"magnetic_order": "antiferromagnetic", "kind_of_order_is_decided_in_this_method": true, "net_moment_μB_per_formula_unit": 0.0, "site_moments_μB": {"Nb3": [0.16, -0.16], "Nb4": [0.08, -0.08], "Nb6": [0.19, -0.19], "Nb7": [0.08, -0.08], "V1": [1.71, -1.71], "V2": [1.57, -1.57]}, "list_of_orders": [{"order": "the ground state's order (spins opposed in all of the V1–V2 pairs at 2.80 Å, none of the V2–V2 pairs at 3.25 Å, all at 3.28 Å and none of the V1–V2 pairs at 5.41 Å)", "energy_meV_per_magnetic_atom": -75}, {"order": "spins opposed in all of the V1–V2 pairs at 2.80 Å, none of the V2–V2 pairs at 3.25 Å, all at 3.28 Å and 1/3 of the V1–V2 pairs at 5.41 Å", "energy_meV_per_magnetic_atom": -17.1}, {"order": "spins opposed in none of the V1–V2 pairs at 2.80 Å, none of the V2–V2 pairs at 3.25 Å, all at 3.28 Å and all of the V1–V2 pairs at 5.41 Å", "energy_meV_per_magnetic_atom": -15.2}, {"order": "parallel spins", "energy_meV_per_magnetic_atom": 0}]}, "structure": {"cell": {"a": 6.539, "b": 9.248, "c": 9.209}, "sites": [["Nb", "2a", 0, 0, 0], ["Nb", "2a", 0, 0, 0.4899], ["Nb", "2b", 0.5, 0, -0.0038], ["Nb", "4c", 0.2518, 0, 0.7429], ["Nb", "4d", 0, 0.2476, 0.2449], ["Nb", "4e", 0.5, 0.2469, 0.2447], ["Nb", "8f", 0.2519, 0.2486, 0.4949], ["V", "2b", 0.5, 0, 0.4947], ["V", "4c", 0.2508, 0, 0.2462]], "relaxed_in": "r²SCAN", "starting_structure": "a calculated one from the Alexandria database"}, "ground_state": {"method": "r²SCAN", "program": "dft", "energy_above_hull_meV_per_atom": 35}, "notes_on_the_results": {"notes": ["By their coarse meshes of k-points, the list's energies can be several meV off.", "Spins are opposed in all of the V1–V2 pairs at 2.81 Å and in none of the V2–V2 pairs at 3.26 Å. The spins form alternating (120) layers, 0.9 to 1.9 Å apart.", "This is the lowest state found from 14 collinear starts. The list's distances and energies, per V, are from rougher runs with fewer k-points, on the structure relaxed from parallel spins. With the two compared states relaxed and with the full k-points, this state lies 78 meV per V below parallel spins. The list leaves out further states, from −9.4 up."]}}